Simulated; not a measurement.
{"formula": "CsZn2TlSb2", "space_group": "P-3m1", "property": "relaxed structure and formation energy", "method": {"name": "r²SCAN+rVV10", "program": "our DFT code"}, "notes": ["A learned potential took the relaxation's first steps, and DFT finished it. No distortion of lower symmetry was looked for, except any that an order of spins or orbitals brings, so the crystal may be unstable against one.", "The values with spin–orbit coupling rest on a further run, with no atom moved. All the others leave it out. In our tests on six compounds, our DFT code and VASP differed by 0.01 eV per atom on average in the coupling's effect on the formation energy.", "The hull is built from a list of measured and predicted phases of these elements, in the same method. Most of those were relaxed by a learned potential and then loosely by DFT, which in a few left the potential's cell as it was.", "Without spin–orbit coupling, which lowers free atoms of Tl, Pb, Bi and Po, the cohesive energy is too high.", "The formation energy is relative to bcc Cs, hcp Zn, hcp Tl and rhombohedral Sb.", "Our list of phases has no other structure of this formula, so none was compared.", "Without spin–orbit coupling, a narrow gap in r²SCAN+rVV10 of a compound of Sb, Te, Hg or Tl can be too wide as well as too narrow.", "With spin–orbit coupling a gap in r²SCAN+rVV10 is usually too narrow, so it needn't be nearer the real one than the gap without."], "caution": "Some of these results are doubtful; see the notes after them.", "structure": {"cell": {"a": 4.517, "c": 10.877}, "sites": [["Cs", "1a", 0, 0, 0], ["Zn", "2d", "1/3", "2/3", 0.285], ["Tl", "1b", 0, 0, 0.5], ["Sb", "2d", "1/3", "2/3", 0.7272]], "relaxed_in": "r²SCAN+rVV10", "before_relaxation": {"source": "a calculated one from the Alexandria database", "space_group": "P-3m1", "cell": {"a": 4.593, "c": 11.083}, "sites": [["Cs", "1a", 0, 0, 0], ["Zn", "2d", "1/3", "2/3", 0.2842], ["Tl", "1b", 0, 0, 0.5], ["Sb", "2d", "1/3", "2/3", 0.7277]]}}, "values": {"formation_energy_eV_per_atom": -0.271, "energy_above_hull_meV_per_atom": 23, "cohesive_energy_eV_per_atom": 2.29, "band_gap_eV": 0.52, "gap_is_direct": false, "least_direct_gap_eV": 0.81, "density_g_per_cm3": 6.15, "volume_Å3_per_atom": 32.03, "magnetic_order": "none", "formation_energy_with_spin_orbit_eV_per_atom": -0.254, "band_gap_with_spin_orbit_eV": 0.38, "least_direct_gap_with_spin_orbit_eV": 0.69, "dimensions_of_bonding": 3, "is_polar": false, "nearest_neighbours_Å": {"Zn–Sb": 2.61, "Zn–Tl": 3.5, "Cs–Sb": 3.95}, "neighbours": {"Cs": "6 Sb at 3.95 Å, 6 Zn at 4.05 Å and 6 Cs at 4.52 Å", "Zn": "3 Sb at 2.61 Å, 3 Tl at 3.50 Å and 3 Cs at 4.05 Å", "Tl": "6 Zn at 3.50 Å and 6 Sb at 3.59 Å", "Sb": "3 Zn at 2.61 Å, 3 Tl at 3.59 Å and 3 Cs at 3.95 Å"}, "lowest_mixture_of_other_formulas": [{"formula": "CsZn2Sb2", "space_group": "I4/mmm", "share_of_atoms": 0.833, "formation_energy_eV_per_atom": -0.353, "structure_is_by_analogy": true}, {"formula": "Tl", "share_of_atoms": 0.167}], "energy_above_that_mixture_meV_per_atom": 23}, "notes_on_the_results": {"notes": ["With a gap as narrow as this crystal's, r²SCAN+rVV10 can put the wrong valley lowest, as it does in Ge.", "No moments survive from a start with parallel spins.", "The band gap is indirect, from a point near k = (0.03, 0.01, 0.5) to L. The least direct gap lies at A. Here k is in the reciprocal axes of the conventional cell."], "on_the_method": {"known_error": "On compounds with a large volume per atom in our tests, it missed measured formation enthalpies by 0.06 eV per atom and volumes by 1.7% on average. Its competing phases and elements may have used any of our builds. Put on one zero, their energies agreed within 0.13 meV per atom in nine of ten, but about one magnetic run in fifty ended in another state."}}, "run_times": {"relaxation_and_ground_state": ["The learned potential PET-MAD, first guess at the structure, which DFT may not use (6 atoms): 7 s on 4 vCPUs (AMD EPYC).", "Our DFT code, r²SCAN+rVV10 single point, 3 runs (6 atoms): from 4 s (72 k-points) to 13 s (256 k-points) on 4 vCPUs (Intel Xeon), summing to 26 s.", "Our DFT code, r²SCAN+rVV10 relaxation (6 atoms, 144 k-points, 6 steps): 18 s on 4 vCPUs (Intel Xeon).", "Our DFT code, r²SCAN+rVV10 relaxation (6 atoms, 243 k-points, 3 steps): 5 s on 16 vCPUs (Intel Xeon).", "Our DFT code, r²SCAN+rVV10 single point with band energies, 3 runs (6 atoms, 144 k-points): from 5 s (bands at 8 k-points) to 14 s (bands at 70 k-points) on 4 vCPUs (Intel Xeon), summing to 29 s.", "Our DFT code, r²SCAN+rVV10+SOC single point with band energies (6 atoms, 72 k-points, bands at 7 k-points): 16 s on 4 vCPUs (Intel Xeon).", "Our DFT code, r²SCAN+rVV10+SOC single point with band energies (6 atoms, 72 k-points, with a search for the band edges over many further k-points): 11 s on 16 vCPUs (Intel Xeon).", "Together these used 11 vCPU-minutes."]}}